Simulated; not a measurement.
{"formula": "ScNb2Rh9", "space_group": "P4/mmm", "property": "electric field gradients and quadrupole couplings", "method": {"name": "r²SCAN", "program": "dft", "known_error": "In our tests on 74 crystals, 83 quadrupole couplings of various elements lay typically 10% from the measured ones, and within 25% four times in five, though small ones can be far off."}, "notes": ["The gradients are for atoms at rest. Vzz is the tensor's principal value of largest size. A coupling is the size of eQVzz/h, for the isotope's tabulated quadrupole moment Q (Stone, IAEA, INDC(NDS)-0833, 2021). A site's number counts its element's sites in the structure's order."], "caution": "Some of these results are doubtful; see the notes after them.", "structure": {"cell": {"a": 3.877, "c": 11.634}, "sites": [["Sc", "1a", 0, 0, 0], ["Nb", "2g", 0, 0, 0.3308], ["Rh", "1c", 0.5, 0.5, 0], ["Rh", "2e", 0, 0.5, 0.5], ["Rh", "2h", 0.5, 0.5, 0.3361], ["Rh", "4i", 0, 0.5, 0.1722]], "relaxed_in": "r²SCAN", "starting_structure": "a calculated one from the Alexandria database"}, "values": {"sites": {"Sc": {"Vzz_1e21_V_per_m2": 0.47, "asymmetry": 0.0, "isotope": "45Sc", "quadrupole_coupling_size_MHz": 2.5, "highest_NQR_line_MHz": 0.535}, "Nb": {"Vzz_1e21_V_per_m2": -0.45, "asymmetry": 0.0, "Vzz_axis": "along c", "isotope": "93Nb", "quadrupole_coupling_size_MHz": 3.45, "highest_NQR_line_MHz": 0.575}, "Rh1": {"Vzz_1e21_V_per_m2": -4.06, "asymmetry": 0.0}, "Rh2": {"Vzz_1e21_V_per_m2": -2.69, "asymmetry": 0.05}, "Rh3": {"Vzz_1e21_V_per_m2": -3.14, "asymmetry": 0.0}, "Rh4": {"Vzz_1e21_V_per_m2": -3.96, "asymmetry": 0.09}}}, "ground_state": {"method": "r²SCAN", "program": "dft", "energy_above_hull_meV_per_atom": 5, "magnetic_order": "none"}, "notes_on_the_results": {"notes": ["At Nb, a coarser mesh of k-points changes the gradient by 25%.", "By Löwdin's projections, Nb's d orbitals hold 4.12 electrons, and dxy + dx²−y² − (dxz + dyz)/2 − dz² is 0.00, with z along the axis of Vzz. These counts move charge from anions to cations, so they compare only between sites with like neighbours, and to about 0.03 electron. A positive imbalance makes Vzz more positive, but uneven p orbitals, which aren't counted, often outweigh it.", "At Sc, Rh1, Rh2, Rh3 and Rh4, a coarser mesh of k-points may change the gradient by up to a quarter, or by 0.04 × 10²¹ V/m² where it is small."]}, "run_times": {"this_property": ["r²SCAN single point with electric field gradients (12 atoms, 1,024 k-points): 14 s on 16 vCPUs (AMD EPYC).", "r²SCAN single point with electric field gradients (12 atoms, 486 k-points): 23 s on 4 vCPUs (AMD EPYC).", "r²SCAN single point (12 atoms, 486 k-points): 39 s on 4 vCPUs (Intel Xeon).", "Together these used 7.9 vCPU-minutes."]}}